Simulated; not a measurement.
{"title": "A matched pair for the selective deposition of TaN: Ta(NMe₂)₅, with no inhibitor, on W(110) and on SiOCH", "precursor": "Ta(NMe₂)₅ [pentakis(dimethylamido)tantalum]", "series": ["Selective deposition: each precursor, with no inhibitor, on two surfaces. The first is bare W(110), and the second is methylated amorphous SiO₂ (a model of SiOCH), with 2.8 Si–CH₃ and 1.4 OH per nm²"], "method": "Plane-wave PAW DFT, on periodic slabs. Learned potentials quenched any glass and proposed the poses and paths, and r²SCAN+rVV10 refined the lowest, so it gives the structures, bond lengths and charges. The other functionals' energies are single points on those structures, with hybrids only where the slab has a gap. A lower pose or path may exist, and only a few sorts of first reaction were searched.", "known_errors": "Such calculations failed our test of whether they predict a measured selectivity. A kinetic rule, which we fixed beforehand, turned their energies into a call of growth on one surface, on the other, or with no selectivity. It was right for 22 of 50 published cases (44%), where always saying “no selectivity” is right for 25. Of the 25 selective cases it got 6 and had 3 backwards, and it called 9 of the other 25 selective. Where all the functionals agreed it was right for 19 of 38. On 24 further cases it got 11, as does that same guess. This tests the slabs, the energies and that rule together, and says nothing of any one energy's accuracy. The simpler comparisons of rates that are given here weren't tested themselves, and neither they nor the methods' agreement should be read as a forecast of whether or where a film grows. Each surface is one small, ideal patch, which is taken to stay as it is. A rate is that of the most reactive site that was found, however scarce, so a face with few such sites can seem as reactive as one with many. Steps, grain boundaries, dirt, later reactions, the precursor's decomposition in the gas and the growth of nuclei are left out, so a ratio of first steps' rates isn't a film's selectivity. This method's transition states missed our check against measurements: r²SCAN+rVV10 put 18 of 19, mostly of small molecules on silicon and metals, lower against the gas than experiments do, and was off by 0.38 eV on average (76% of their mean size, or 3.7 decades in a rate at 250 °C), and rev-vdW-DF2 by 0.30 eV (59%). A second check judged r²SCAN+rVV10's mean errors by pass marks that we fixed beforehand. Its measurements are mostly of small molecules, and its desorptions mostly of weakly bound ones, near 200 K. The 55 free-energy barriers to desorption from metals were 22% off, mostly too high, which passes, but is no better than guessing one value for all (rev-vdW-DF2 was 30% off, mostly too low, and misses). Without Au and Ag r²SCAN+rVV10's error is 32%, which would miss. The 31 on bare oxides and graphite were 18% off, which passes (rev-vdW-DF2 was 29% off, and misses). The 20 prefactors of desorption were 1.5 decades off, mostly too high, which only just passes, but is no better than guessing one value for all. The 16 free-energy barriers to a first reaction on metals were 26% off, mostly too low, which misses (rev-vdW-DF2 was 26% off, mostly too low, and misses). The 14 free-energy barriers to a layer's decomposition on metals were 51% off, mostly too high, which misses, and is no better than guessing one value for all (rev-vdW-DF2 was 50% off, and misses). The worst was four times too high, in a perfect layer that left its fragments no free site, and 3 more layers gave no value. The 10 chances that a precursor reacts at a collision were 4.2 decades off, too high in 8, which misses, and is no better than guessing one value for all (rev-vdW-DF2 was 4.0 decades off, too high in 8, and misses). About half of those references are our estimates from the dose that saturates a face, whereas the calculation is for its best site. The 12 chances that H₂ or CH₄ reacts at a collision with a metal were 1.6 decades off, too high in 12, which passes (rev-vdW-DF2 was 1.0 decades off, too high in 10, and passes). The 43 full layers' densities were 27% off, which misses. On metals the outcome was right for 42 of 43 molecules that react on heating, and 18 of 27 that leave whole, which misses. Another 5 of its slowest cases hadn't ended. No rate was checked for a precursor of Mo, Ru or Hf, on a native oxide, or for any precursor on a layer. The SiOCH slab may not be in its lowest form. ", "definitions": "Energies are electronic ones, in eV, with no zero-point term. A binding energy, a top and a reaction energy count from the surface and the molecule apart, and are negative where they lie lower. A reaction's top is its highest saddle, or what stands in for one, and its products may lie higher still. Its barrier is that top above the whole molecule's bound state, as it's given. No barrier was searched between that state and the gas or a path's start, so the desorption barrier is taken as the binding's size. A reaction's values are those of the site where its path was followed, and its product may lie lower at another. A table of the fastest reaction's rates takes each method's own fastest at each temperature. A star marks what is bound to the surface, and ·H a molecule or ligand that has taken up a hydrogen.", "rates": {"about": "Rates are by transition-state theory, from each named method's energies on r²SCAN+rVV10's structures, with a value for each temperature. The spread is the range of the methods' logarithms. rev-vdW-DF2 and optB88-vdW are close kin, so their agreement shows little. Gases are ideal, with their translation, rigid rotation, symmetry number and spin. Calculated vibrations are r²SCAN+rVV10's harmonic ones, of the whole molecule and of the surface's light atoms that it engages. A small imaginary one counts as real, and any under 50 cm⁻¹ is raised to that. Every site is taken to cover 0.2 nm², to match the calculated one, to ignore its neighbours and to trap each molecule that strikes it while it's empty. Desorption follows from that by detailed balance. “At once” marks a constant over kT/h, about 10¹³ s⁻¹, where this theory fails and no spread is given. A reaction's rate is how fast an unreacted site is converted for good, if that were its only reaction. A product can fall back until its by-product leaves, or until a further step uses it up, which is assumed to take a second. Only the time that a site spends unreacted is counted, so a rate can exceed that step's. An H atom that splits off an arriving molecule on a metal is assumed not to return. The rate includes the wait for a molecule, so it can't exceed the collisions, and methods that all reach that limit may still differ on the barrier. Tunnelling, other conformers and a weakly bound molecule's free gliding are left out, so the spread isn't the whole error. These are single steps on an ideal face, and not rates of growth.", "celsius": [150, 250, 350], "pressures_Pa": {"precursor": 10}}, "surfaces": {"W(110)": {"is": "bare W(110)", "work_function_eV": {"r²SCAN+rVV10": 4.99}}, "SiOCH": {"is": "methylated amorphous SiO₂ (a model of SiOCH), with 2.8 Si–CH₃ and 1.4 OH per nm²", "note": "This is one patch of 1.5 nm² of one glass, whose sites differ from each other and from other patches'. It has strained small rings, and hollows about 5 Å deep. Its methyls are all on top, where a real low-k film also has them inside, and often pores.", "slab's_band_edges_from_the_vacuum_eV": {"r²SCAN+rVV10": {"highest_filled": -7.73, "lowest_empty": -1.43}, "HSE06-D3(BJ)": {"highest_filled": -8.57, "lowest_empty": -1.24}}}}, "precursor_on_the_clean_surfaces": {"W(110)": {"cell": "1.13 nm², 64 atoms before the gas, 3×3 k-points and 510 eV", "doubts": ["Some of these results are doubtful; see the notes after them."], "whole_molecule": {"held_by": "3 bonds between its N and the face's W, 3 bonds between its Ta and the face's W and 1 bond between its C and the face's W", "shortest_distances_Å": {"its N to the face's W": 2.2, "its Ta to the face's W": 2.96, "its C to the face's W": 2.66}, "its_most_stretched_bond": "Ta–N, by 24%", "bader_charge_of_the_bound_molecule_e": -0.85, "binding_energy_eV": {"r²SCAN+rVV10": -2.64, "rev-vdW-DF2": -2.05, "optB88-vdW": -1.92, "spread": "0.72 eV (27%)"}, "vibrations": "calculated", "desorption": {"log10_prefactor_per_second_at_250_C": 22.4, "log10_rate_constant_per_second": {"r²SCAN+rVV10": [-9.5, -3.4, 0.8], "rev-vdW-DF2": [-2.5, 2.3, 5.5], "optB88-vdW": [-0.9, 3.6, 6.6], "spread": [8.6, 7.0, 5.8]}}}, "fastest_reaction_by_r²SCAN+rVV10_at_250_C": {"equation": "Ta(NMe₂)₅ → Ta(NMe₂)₄* + NMe₂*", "doubts": ["Some of these results are doubtful; see the notes after them."], "sort": "scission of its Ta–NMe₂ bond", "lengths_at_its_top_Å": {"Ta–N, parting": 2.6}, "bader_charge_of_the_gas's_atoms_at_its_end_e": -0.93, "barrier_eV": {"r²SCAN+rVV10": 0.09, "rev-vdW-DF2": 0.02, "optB88-vdW": -0.03, "spread": "0.12 eV"}, "top_eV": {"r²SCAN+rVV10": -2.55, "rev-vdW-DF2": -2.04, "optB88-vdW": -1.95, "spread": "0.60 eV (24%)"}, "reaction_energy_eV": {"r²SCAN+rVV10": -4.32, "rev-vdW-DF2": -3.7, "optB88-vdW": -3.63, "spread": "0.69 eV (16%)"}, "vibrations": "calculated", "log10_prefactor_per_second_at_250_C": 12.4, "notes_on_the_results": {"doubts": ["Its reaction energy is that of a lower form of the product, to which no way was calculated."]}}, "log10_rate_of_the_fastest_reaction_per_site_per_second": {"r²SCAN+rVV10": [4.1, 4.1, 4.0], "rev-vdW-DF2": [4.1, 4.1, 4.0], "optB88-vdW": [4.1, 4.1, 4.0], "spread": [0.0, 0.0, 0.0]}, "other_reactions": [{"equation": "Ta(NMe₂)₅ → C₁₀H₂₉N₅Ta* + H*, by C–H scission", "doubts": ["Some of these results are doubtful; see the notes after them."], "r²SCAN+rVV10": {"reaction_energy_eV": -4.2}, "notes_on_the_results": {"doubts": ["No path was found.", "Its reaction energy is that of a lower form of the product, to which no way was calculated."]}}], "notes_on_the_results": {"doubts": ["The bound molecule has a bond far longer than in the gas (Ta–N, by 24%), so it's only loosely called whole."]}}, "SiOCH": {"cell": "1.45 nm², 109 atoms before the gas, 1×1 k-points and 540 eV", "whole_molecule": {"held_by": "1 hydrogen bond between its N and the face's H", "shortest_distances_Å": {"its N to the face's H": 1.73}, "bader_charge_of_the_bound_molecule_e": 0.07, "binding_energy_eV": {"r²SCAN+rVV10": -0.96, "rev-vdW-DF2": -0.87, "optB88-vdW": -1.21, "HSE06-D3(BJ)": -1.04, "ωB97M-V": -0.99, "spread": "0.34 eV (35%)"}, "vibrations": "calculated", "desorption": {"log10_prefactor_per_second_at_250_C": 19.6, "log10_rate_constant_per_second": {"r²SCAN+rVV10": [9.5, 11.4, 12.8], "rev-vdW-DF2": [10.6, 12.3, "at once"], "optB88-vdW": [6.5, 9.0, 10.7], "HSE06-D3(BJ)": [8.6, 10.7, 12.1], "ωB97M-V": [9.2, 11.2, 12.5], "spread": [4.1, 3.3, null]}}}, "fastest_reaction_by_r²SCAN+rVV10_at_250_C": {"equation": "O–H* + Ta(NMe₂)₅ → O–Ta(NMe₂)₄* + HNMe₂", "sort": "exchange of its NMe₂ with the face's O–H", "lengths_at_its_top_Å": {"O–H, parting": 1.16, "H–N, forming": 1.33, "Ta–O, forming": 3.36}, "barrier_eV": {"r²SCAN+rVV10": 0.08, "rev-vdW-DF2": 0.06, "optB88-vdW": 0.05, "HSE06-D3(BJ)": 0.07, "ωB97M-V": 0.13, "spread": "0.08 eV"}, "top_eV": {"r²SCAN+rVV10": -0.88, "rev-vdW-DF2": -0.8, "optB88-vdW": -1.16, "HSE06-D3(BJ)": -0.97, "ωB97M-V": -0.85, "spread": "0.36 eV (41%)"}, "reaction_energy_with_the_by_product_in_the_gas_eV": {"r²SCAN+rVV10": -1.38, "rev-vdW-DF2": -1.3, "optB88-vdW": -1.61, "HSE06-D3(BJ)": -1.58, "ωB97M-V": -1.5, "spread": "0.31 eV (22%)"}, "desorption_barrier_of_the_by_product_eV": {"r²SCAN+rVV10": 0.32, "rev-vdW-DF2": 0.19, "optB88-vdW": 0.34, "HSE06-D3(BJ)": 0.18, "ωB97M-V": 0.4, "spread": "0.22 eV (69%)"}, "vibrations": "calculated"}, "log10_rate_of_the_fastest_reaction_per_site_per_second": {"r²SCAN+rVV10": [4.1, 4.1, 4.0], "rev-vdW-DF2": [4.1, 4.0, 3.9], "optB88-vdW": [4.1, 4.1, 4.0], "HSE06-D3(BJ)": [4.1, 4.1, 4.0], "ωB97M-V": [4.1, 4.1, 4.0], "spread": [0.0, 0.1, 0.1]}}}, "comparison": {"about": "These are calculated steps on ideal slabs, and no forecast of whether or where a film grows, even where the methods agree. A rule that we built on such steps called 22 of 50 published cases of selective deposition rightly (44%), where always saying “no selectivity” gets 25. What follows comes from the same states as the rates above. The precursor's uptake is how often an empty site gains it for at least a second. Where the bound molecule stays that long, every collision is assumed to count, less any that a calculated saddle before that state turns back. Otherwise it's the collisions times the chance of its likeliest reaction that leaves its central atom there. It has a range where a product can fall back or carry that atom off, or where the whole molecule, if it ignored its neighbours, would fill most sites but leaves within a second, as the further step that uses that state up takes a second or no time. Where r²SCAN+rVV10 has a by-product leave within that second, its calculated exit is the further step, and gives no range.", "log10_of_the_precursor's_uptake_on_W(110)_over_that_on_SiOCH": {"r²SCAN+rVV10": [0.0, 0.0, 0.0], "rev-vdW-DF2": [0.0, 0.0, 0.1], "optB88-vdW": [0.0, 0.0, 0.0], "spread": [0.0, 0.0, 0.1]}, "at_250_C": "By r²SCAN+rVV10, on W(110) the precursor binds by 2.6 eV and stays, and is assumed to be taken up at every collision, which is an upper limit, as any barrier on its way in is left out. On W(110) its bound state already has a bond far longer than in the gas, and so is partly reacted. On SiOCH the precursor is taken up by reacting (O–H* + Ta(NMe₂)₅ → O–Ta(NMe₂)₄* + HNMe₂), at about 10^4 s⁻¹. Its calculated uptake is within tenfold on the two by all 3 methods. It's over 1 s⁻¹ on both by all 3 methods."}, "run_times": {"about": "Measured hours of all the calculations that this pair draws on, most of which other records share. A card is a GPU.", "programs": ["dft", "dft", "PET-MAD-S 1.6.0", "simple-dftd3 1.7"], "r²SCAN+rVV10": {"core_hours": 1078.97}, "rev-vdW-DF2": {"core_hours": 25.74}, "optB88-vdW": {"core_hours": 31.36}, "HSE06-D3(BJ)": {"core_hours": 13.53}, "ωB97M-V": {"core_hours": 35.23, "card_hours": 0.01}, "searches, and other runs": {"core_hours": 143.83, "card_hours": 0.05}}}